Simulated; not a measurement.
{"formula": "BaYAuSe2S", "space_group": "Cmcm", "property": "infrared spectrum", "method": {"name": "r²SCAN+rVV10, from the harmonic vibrations at Γ and the Born charges, with the response to a field in r²SCAN", "program": "dft", "known_error": "In our tests of r²SCAN on 200 measured infrared and Raman lines of 41 crystals, half of the frequencies were within 1.6% and nine in ten within 7%, soft ones worst, but no intensity was compared with a measurement."}, "notes": ["By symmetry, the optical modes are 5Ag + 4B1g + B2g + 5B3g, seen in Raman spectra alone; 6B1u + 6B2u + 4B3u, seen in infrared spectra alone; and 2Au, seen in neither.", "Only a few kinds of bond are examined in naming a mode's motion, so it may also stretch others.", "The lines are at their harmonic, transverse frequencies, and a negative one is imaginary. Stability away from Γ wasn't calculated. Intensities are areas, averaged over directions and for a mole of the formula as it's written. A relative one has the largest as 100, and is null where symmetry forbids the line. Brackets give the direction of the field that is absorbed. Only the main shares of the kinetic energy are given.", "The values leave out spin–orbit coupling.", "The remaining notes are on the crystal's structure and ground state.", "The gap in r²SCAN+rVV10 is typically 20 to 30% too narrow, by our tests."], "caution": "Some of these results are doubtful; see the notes after them.", "structure": {"cell": {"a": 4.178, "b": 13.93, "c": 10.431}, "sites": [["Ba", "4c", 0, 0.2577, 0.25], ["Y", "4a", 0, 0, 0], ["Au", "4c", 0, 0.5316, 0.25], ["Se", "8f", 0, 0.3593, 0.5491], ["S", "4c", 0, 0.9264, 0.25]], "relaxed_in": "r²SCAN+rVV10", "starting_structure": "a calculated one from the Open Quantum Materials Database"}, "values": {"infrared_active_lines": 16, "strongest_line_cm-1": 147, "its_intensity_km_per_mol": 433, "total_intensity_km_per_mol": 1766, "highest_polar_longitudinal_frequency_cm-1": 261, "lines": [{"frequency_cm-1": -16, "symmetry": "B3u (∥ a)", "relative_intensity": 0, "raman_active": false, "kinetic_energy": "Au 64%, Se 24%"}, {"frequency_cm-1": 12, "symmetry": "B1g", "relative_intensity": null, "raman_active": true, "kinetic_energy": "Au 96%"}, {"frequency_cm-1": 46, "symmetry": "Ag", "relative_intensity": null, "raman_active": true, "kinetic_energy": "Au 85%"}, {"frequency_cm-1": 49, "symmetry": "B3g", "relative_intensity": null, "raman_active": true, "kinetic_energy": "Au 85%"}, {"frequency_cm-1": 55, "symmetry": "B1u (∥ c)", "relative_intensity": 0, "raman_active": false, "kinetic_energy": "Au 40%, Se 31%, Ba 21%"}, {"frequency_cm-1": 58, "symmetry": "Au", "relative_intensity": null, "raman_active": false, "kinetic_energy": "Se 64%, Y 36%"}, {"frequency_cm-1": 62, "symmetry": "B2u (∥ b)", "relative_intensity": 0, "raman_active": false, "kinetic_energy": "Au 61%, Se 18%"}, {"frequency_cm-1": 67, "symmetry": "B1g", "relative_intensity": null, "raman_active": true, "kinetic_energy": "Ba 87%"}, {"frequency_cm-1": 74, "symmetry": "B1u (∥ c)", "relative_intensity": 0, "raman_active": false, "kinetic_energy": "Y 60%, S 15%"}, {"frequency_cm-1": 82, "symmetry": "Ag", "relative_intensity": null, "raman_active": true, "kinetic_energy": "Ba 89%"}, {"frequency_cm-1": 83, "symmetry": "B3g", "relative_intensity": null, "raman_active": true, "kinetic_energy": "Ba 87%"}, {"frequency_cm-1": 85, "symmetry": "B3u (∥ a)", "relative_intensity": 3, "raman_active": false, "kinetic_energy": "Ba 71%, Y 18%"}, {"frequency_cm-1": 93, "symmetry": "B1u (∥ c)", "relative_intensity": 9, "raman_active": false, "kinetic_energy": "Ba 44%, Se 36%, Y 16%"}, {"frequency_cm-1": 102, "symmetry": "B2u (∥ b)", "relative_intensity": 35, "raman_active": false, "kinetic_energy": "Ba 64%, Se 31%"}, {"frequency_cm-1": 116, "symmetry": "B2g", "relative_intensity": null, "raman_active": true, "kinetic_energy": "Se 100%"}, {"frequency_cm-1": 122, "symmetry": "B1g", "relative_intensity": null, "raman_active": true, "kinetic_energy": "Se 87%"}, {"frequency_cm-1": 134, "symmetry": "Au", "relative_intensity": null, "raman_active": false, "kinetic_energy": "Y 64%, Se 36%"}, {"frequency_cm-1": 134, "symmetry": "B3g", "relative_intensity": null, "raman_active": true, "kinetic_energy": "Se 89%"}, {"frequency_cm-1": 137, "symmetry": "B2u (∥ b)", "relative_intensity": 2, "raman_active": false, "kinetic_energy": "Y 60%, Se 32%"}, {"frequency_cm-1": 138, "symmetry": "B3u (∥ a)", "relative_intensity": 91, "raman_active": false, "kinetic_energy": "Y 58%, Se 39%"}, {"frequency_cm-1": 147, "symmetry": "B1u (∥ c)", "relative_intensity": 100, "raman_active": false, "kinetic_energy": "Se 51%, Y 37%"}, {"frequency_cm-1": 148, "symmetry": "Ag", "relative_intensity": null, "raman_active": true, "kinetic_energy": "Se 96%"}, {"frequency_cm-1": 170, "symmetry": "Ag", "relative_intensity": null, "raman_active": true, "kinetic_energy": "Se 77%", "motion": "stretches Au–Se"}, {"frequency_cm-1": 178, "symmetry": "B3g", "relative_intensity": null, "raman_active": true, "kinetic_energy": "Se 88%", "motion": "stretches Au–Se"}, {"frequency_cm-1": 181, "symmetry": "B1u (∥ c)", "relative_intensity": 6, "raman_active": false, "kinetic_energy": "Y 55%, Se 35%"}, {"frequency_cm-1": 188, "symmetry": "B2u (∥ b)", "relative_intensity": 30, "raman_active": false, "kinetic_energy": "Y 67%, Se 30%"}, {"frequency_cm-1": 193, "symmetry": "B2u (∥ b)", "relative_intensity": 0, "raman_active": false, "kinetic_energy": "Se 62%, Y 34%", "motion": "stretches Au–Se"}, {"frequency_cm-1": 212, "symmetry": "B1u (∥ c)", "relative_intensity": 48, "raman_active": false, "kinetic_energy": "S 69%, Se 18%"}, {"frequency_cm-1": 227, "symmetry": "B1g", "relative_intensity": null, "raman_active": true, "kinetic_energy": "S 97%", "motion": "stretches Au–S"}, {"frequency_cm-1": 229, "symmetry": "B3u (∥ a)", "relative_intensity": 51, "raman_active": false, "kinetic_energy": "S 95%", "motion": "stretches Au–S"}, {"frequency_cm-1": 237, "symmetry": "B2u (∥ b)", "relative_intensity": 32, "raman_active": false, "kinetic_energy": "S 90%", "motion": "stretches Au–S"}, {"frequency_cm-1": 240, "symmetry": "Ag", "relative_intensity": null, "raman_active": true, "kinetic_energy": "S 82%, Se 16%"}, {"frequency_cm-1": 248, "symmetry": "B3g", "relative_intensity": null, "raman_active": true, "kinetic_energy": "S 96%"}]}, "ground_state": {"method": "r²SCAN+rVV10", "program": "dft", "energy_above_hull_meV_per_atom": 28, "magnetic_order": "none"}, "notes_on_the_results": {"notes": ["The second strongest line, at 138 cm⁻¹, is 91% as strong as the strongest, so a small error could make them change places.", "The Born charges, as means over directions and each element's atoms, are 3.01 for Ba, 3.76 for Y, 0.63 for Au, −2.39 for Se and −2.62 for S. A line's dipole needn't follow from the mean Born charges, since their principal values run from 2.32 to 4.58 for Y and from −3.09 to −2.15 for S.", "The lowest vibration at Γ, at 16i cm⁻¹, is too near zero to tell whether the crystal would distort."]}, "run_times": {"this_property": ["r²SCAN+rVV10 finite-difference Γ-point phonons with their ground state (12 atoms, 81 k-points): 2.6 min on 16 vCPUs (Intel Xeon).", "r²SCAN DFPT permittivity and Born charges with their ground state (12 atoms, 81 k-points, further k-points of its own for the field's response): 72 s on 16 vCPUs (Intel Xeon).", "Together these used 61 vCPU-minutes."]}}